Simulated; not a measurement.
{"formula": "La3Te4", "space_group": "I-43d", "property": "sound speeds, the Debye temperature, and rough estimates of the thermal conductivity", "method": {"name": "Christoffel's equation for sound, starting from the crystal as relaxed in r²SCAN+D3", "program": "dft", "run_in": "r²SCAN+D3", "by_quantity": ["Debye temperature, longitudinal speed of sound, transverse speed of sound: r²SCAN+D3, from the elastic constants"], "in_general": "The elastic constants, from strained cells in the ground state's own method, give the speeds and the Debye temperature. Cahill's model gives the conductivity of a glass, and Slack's formula a rough one for the crystal, with no scattering calculated and the anharmonicity guessed from Poisson's ratio. In our test on 51 measured crystals, with r²SCAN's elastic constants, Slack's was typically off by a factor of 2.6, either way. The ground state's own program gives the stresses. Our own scripts fit the elastic constants to them, and apply the published formulas."}, "caution": "Some of these results are doubtful; see the notes after them.", "structure": {"cell": {"a": 9.649}, "sites": [["La", "12a", 0.375, 0, 0.25], ["Te", "16c", 0.0754, 0.0754, 0.0754]], "relaxed_in": "r²SCAN+D3", "starting_structure": "a measured one from the Crystallography Open Database"}, "values": {"longitudinal_sound_speed_of_a_polycrystal_in_km/s": 3.64, "shear_sound_speed_of_a_polycrystal_in_km/s": 1.92, "Debye_mean_of_the_sound_speeds_in_km/s": 2.15, "highest_sound_speed_in_any_direction_in_km/s": 3.77, "lowest_sound_speed_in_any_direction_in_km/s": 1.81, "acoustic_impedance_of_a_polycrystal_in_MRayl": 24.9, "Debye_temperature_from_the_elastic_constants_in_K": 201, "least_lattice_thermal_conductivity_at_300_K_by_Cahill's_model_in_W/(m_K)": 0.4, "lattice_thermal_conductivity_at_300_K_by_Slack's_formula_in_W/(m_K)": null}, "notes_on_the_results": {"notes": ["Sound, from the elastic constants by the DFT code's r²SCAN+D3: in a polycrystal 3.64 km/s lengthwise and 1.92 in shear, from a bulk modulus of 56.8 GPa, a shear modulus of 25.4 GPa and a density of 6.86 g/cm³. Its acoustic impedance is 24.9 MRayl.", "The three waves' speeds in km/s are 3.77, 1.81 and 1.81 along a. Over all directions they range from 1.81 to 3.77.", "Debye temperature: 201 K, from a mean speed of 2.15 km/s, which is over the single crystal's directions and weights the slowest waves most.", "Cahill's model gives 0.40 W/(m K) at 300 K for the conductivity that its lattice would have as a glass, which is roughly the least that it could have.", "In r²SCAN+D3 it is a metal, whose electrons carry and scatter heat, so Slack's estimate is left out.", "A strain moves atoms by up to 0.07 Å, so a constant may depend on the strain's size."]}, "run_times": {"this_calculation": ["r²SCAN+D3 relaxation in a fixed cell for the elastic constants, 3 runs (14 atoms, 8×8×8 k-mesh): from 25 s (2 steps) to 3.3 min (6 steps) on 16 vCPUs (AMD EPYC), summing to 6.8 min.", "r²SCAN+D3 single point for the elastic constants (14 atoms, 8×8×8 k-mesh): 11 s on 16 vCPUs (AMD EPYC).", "Together these used 1.9 vCPU-hours."]}}